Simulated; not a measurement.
{"formula": "BaNb2O6", "space_group": "Pbam", "property": "a calculation that gave no result", "of": {"calculation": "the vibrations' shifts with pressure"}, "method": {"name": "the vibrations' shifts with pressure, for the crystal as relaxed in r²SCAN", "program": "dft"}, "notes": ["The remaining notes are on the crystal's structure and ground state.", "A measured crystal that otherwise matches it is reported with a distortion to a lower symmetry, which the calculated one lacks.", "In a wide-gap oxide of Ti, V, Nb, Ta, Mo or W, the gap in r²SCAN is typically 0 to 15% below the measured edge of absorption, by our tests."], "structure": {"cell": {"a": 6.13, "b": 10.47, "c": 3.897}, "sites": [["Ba", "2a", 0, 0, 0], ["Nb", "4h", 0.0447, 0.3483, 0.5], ["O", "4g", 0.0925, 0.3483, 0], ["O", "4h", 0.1136, 0.8048, 0.5], ["O", "4h", 0.1955, 0.5397, 0.5]], "relaxed_in": "r²SCAN", "starting_structure": "a measured one from the Crystallography Open Database"}, "ground_state": {"method": "r²SCAN", "program": "dft", "energy_above_hull_meV_per_atom": 0, "magnetic_order": "none"}, "notes_on_the_results": {"notes": ["No shifts with pressure are given, since the cell shears or folds, by up to 6.6%.", "The remaining notes are on the crystal's structure and ground state.", "The crystal's relaxation began in space group P2_1/c with 18 atoms in the primitive cell, and ended within 0.03 Å of the higher symmetry of space group Pbam."]}, "run_times": {"this_calculation": ["r²SCAN relaxation in a fixed cell, 7 runs (18 atoms, 150 k-points): from 15 s (2 steps) to 47 s (7 steps) on 16 vCPUs (AMD EPYC), summing to 3.2 min."]}}